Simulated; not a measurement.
{"formula": "Ni2NbSn", "space_group": "Fm-3m", "property": "a calculation that gave no result", "of": "relaxed structure and ground state", "method": {"name": "OFR2", "program": "VASP 6.6.1", "in_general": "The crystal is relaxed with density functional theory in VASP, a plane-wave PAW code, using OFR2, a meta-GGA functional that takes the density's Laplacian in place of the orbitals' kinetic energy, with spin. DFT starts from a learned potential's guess (PET-MAD or PET-OMat) where that lies near the starting structure, and from the starting structure too where the guess goes far. A few collinear magnetic orders are tried wherever a moment survives, and the relaxation keeps the starting symmetry unless such an order lowers it. All this is at 0 K, for perfectly ordered crystals, without zero-point energy, spin–orbit coupling, a Hubbard U or long-range dispersion forces. VASP gives the energies, forces and stresses, and our own optimiser moves the atoms and the cell, with the stress corrected for the finite cutoff. In our tests 14 of 17 magnets with up to four atoms gave a result, for 4 to 38 core-hours each, and most larger ones hadn't after three hours on 16 CPUs. Its stress missed its energy's slope by enough to move the volumes of elemental H, Mn and Fe by 4 to 5%, and its forces on Zr were noisy by up to 0.08 eV/Å. Two elements that it doesn't take here converged in it to energies that seem too low by over 0.1 eV per atom, and a compound could do the same."}, "notes": ["Its times may leave out other runs that it had begun."], "structure": {"relaxed_in": null, "starting_structure": "a measured one from the Crystallography Open Database", "before_relaxation": {"space_group": "Fm-3m", "cell": {"a": 6.179}, "sites": [["Ni", "8c", 0.25, 0.25, 0.25], ["Nb", "4a", 0, 0, 0], ["Sn", "4b", 0.5, 0.5, 0.5]]}}, "notes_on_the_results": {"notes": ["The electrons did not reach self-consistency."]}, "run_times": {"this_calculation": ["VASP, OFR2 single point, with its SCF unconverged, 2 runs (4 atoms, 5×5×5 k-mesh, spin-polarised, light settings): 4.8 to 5.6 min each on 4 vCPUs (AMD EPYC).", "VASP, check of an input that wasn't run, unfinished: 2 s on 4 vCPUs (AMD EPYC).", "Together these used 42 vCPU-minutes."]}}